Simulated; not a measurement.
{"series": "Guests put into the same voids of amorphous Ru₅₀Ti₅₀, in which only the guest changes", "guest": "La", "host": "amorphous Ru₅₀Ti₅₀", "what": "One extra La atom, put in turn into each cell's roomiest void and the roomiest that lies 4.5 Å or more from that, and the lowest way that was found out of the place in which it comes to rest. That can be the site of a host atom, which it has pushed away. These are single hops, often uphill or with neighbours moving too, and not a path across the film.", "method": "Plane-wave PAW DFT in our DFT code, in neutral cells at the host's own lattice, with a Gaussian smearing of 0.1 eV and no vibrational terms. r²SCAN relaxed the atoms to about 0.025 eV/Å, and ran climbing-image elastic bands to 0.06, at the one k-point (¼, ¼, ¼) and without the program's default test that a top has only one unstable direction. Its energies are single points with a search for lower electronic states, on a shifted 2×2×2 mesh, with a smooth cutoff centred on 510 eV, and are extrapolated to no smearing. PBEsol and RPBE have the same structures, scaled to the host's volume in that functional, with no relaxation or search of their own, so a very low barrier can come out negative. They start from r²SCAN's state, or for a foreign guest from V to Ni afresh, with a moment on it.", "search": "The learned potential PET-MAD-S 1.6 let the guest fall, up to six times, to any lower state that it found within 2 Å or behind a barrier under 0.3 eV. It then pulled it in up to 16 directions until it rested in a well 2 Å or more away, and relaxed up to six of those paths. r²SCAN ran up to four of the lowest. From r²SCAN's start, another learned potential then made bands to up to 32 points around the guest, and r²SCAN ran up to three of the lowest. Where r²SCAN met a lower start, both searches proposed again from there, for up to six rounds in all. r²SCAN's lowest band from the last start that moves the guest 1.8 Å or more is given, with any that ends in a well preferred.", "definitions": "The solution energy is the cell's with the guest, less the host's and that of an atom of the guest's element. Where the host relaxed to a lower state once the guest was taken out, that state is the reference (host_settled_by_eV). The barrier is the path's top over its start, and the top over the element is the sum of those two. Any settling of the glass along the path counts in its top and end. An element's reference is its crystal, relaxed in each functional: double hexagonal close-packed La. A rate is (kT/h) exp(−barrier/kT), with that prefactor assumed, for a guest that is already at the start. It ignores the hop back, and so is no rate of diffusion. Neighbours lie within 0.45 Å of the sum of the two covalent radii. Charges and volumes are Bader's, and are null where the program warned of unstable basins at or beside the guest, and for Be, whose charges proved erratic. Moments are Hirshfeld's, and in a host that is otherwise no magnet a small one on the cell alone may be an artefact. atoms_near lists those within 3.6 Å of the guest, by their x, y and z from it in Å. band is at the one k-point, and gives each image's distance of the guest from its start in Å, and its energy in eV. Of the other bands, an unfinished one was usually stopped as too high, so its top is no saddle, and one to no well ends under 0.05 eV below its top. band's_warnings are the program's own codes. estimated_change_at_a_relaxed_volume_eV comes from the pressures and the bulk modulus, and isn't included in any value.", "lab_check": "This missed its check. In 16 scored cases in glasses of metals alone, the main method's mean barrier was on average 48% from the measured activation energy of diffusion (Hahn et al., 1987; Dörner and Mehrer, 1991; Sharma et al., 1994; Faupel et al., 2003; Rigoni et al., 2024), and too low in all, where our mark was 20%. So these single hops' barriers and rates shouldn't be taken for those of long-range diffusion. Changes between guests in one glass were off by a mean of 0.18 eV, or 65% of their measured size, and 8 of the 8 over 0.3 eV had the right sign. Ag's mean barrier in CuZr was 32% over a doubtful measurement that we had set aside beforehand. No solution energy was checked.", "known_errors": "Sites differ, so in nitrides and carbides a case's mean solution energy has a standard error of about 0.24 eV (34% of its typical size), and its mean barrier one of 0.23 eV (18%). In other hosts those are 0.16 eV (26%) and 0.18 eV (16%). A missed path leaves a barrier too high, and a missed site leaves a solution energy too high and usually its barrier too low. A settling of the glass that no run exposed counts as binding, and leaves a solution energy too low. The later rounds of the search lowered the first round's top by over 0.1 eV in 161 of 791 voids. In 5% of hops the motion across the top is chiefly the host's, so the barrier of the guest's own step may differ. In 15 cases, a search twice as hard from another seed moved 90 solution energies by a mean of 0.24 eV (31% of their mean size): 22 down and 14 up by over 0.1 eV, and at worst by 2.0. It moved 88 barriers by a mean of 0.29 eV (22% of their mean size): 22 down and 24 up by over 0.1 eV, and at worst by 2.5. It moved those 15 cases' mean barriers by a mean of 0.16 eV (12% of their mean size). Going from the one k-point to the mesh moved 1309 barriers of voids and vacancies by a mean of 0.05 eV (5% of their mean size), and a 3×3×3 mesh then moved 16 voids' barriers by a mean of 0.02 eV (1% of their mean size). VASP's r²SCAN, on the same structures, differed from 23 barriers by a mean of 0.005 eV (0.5% of their mean size). The test of a top's order left 13 voids' barriers unchanged, 12 of them in metallic glasses. Three more, in trial cells of nitrides, gave no comparison, as the repeat found a lower start. No larger cell was tried.", "the_host": {"cells": "3 periodic cells with no surface, chosen from four or five for a low energy and no strong Bragg peak, though so small a cell can be partly ordered or demixed. Learned potentials quenched them from the melt (NEP89, under 1 GPa, at about 100 K/ps; PET-MAD-S 1.6 at about 100 and 2000 K/ps). The learned PET-MAD-S 1.6 annealed each briefly and kept whichever of 510 or more local disturbances, swaps of unlike atoms among them, lowered it, and r²SCAN relaxed it to about zero stress. Such a glass can still settle further, and a deposited film can be more porous, less pure or crystalline.", "atoms_in_a_cell": {"Ru": 50, "Ti": 50}, "in_r²SCAN_without_spin": {"density_g_cm3": 8.17, "one_cell's_rough_bulk_modulus_GPa": 200, "states_at_the_Fermi_level_per_eV_and_atom": 0.7, "mean_Bader_charges_e": {"Ru": -1.29, "Ti": 1.29}}}, "over_the_voids": {"solution_energy_eV": {"count": 5, "mean": {"r²SCAN": 1.61, "PBEsol": 1.26, "RPBE": 1.41}, "r²SCAN's_range": [0.32, 2.5], "r²SCAN's_standard_error": 0.39, "methods'_agreement_beyond_0.05_eV": {"on_each_member's_sign": {"agree": 5, "disagree": 0}, "on_each_pair's_order": {"agree": 10, "disagree": 0}}}, "barrier_eV": {"count": 5, "mean": {"r²SCAN": 1.22, "PBEsol": 1.28, "RPBE": 1.18}, "r²SCAN's_range": [0.66, 2.43], "r²SCAN's_standard_error": 0.34, "methods'_agreement_beyond_0.05_eV": {"on_each_member's_sign": {"agree": 5, "disagree": 0}, "on_each_pair's_order": {"agree": 7, "disagree": 1, "too_close_to_tell": 2}}}, "top_over_the_element_eV": {"count": 5, "mean": {"r²SCAN": 2.83, "PBEsol": 2.54, "RPBE": 2.58}, "r²SCAN's_range": [1.11, 4.35], "r²SCAN's_standard_error": 0.6, "methods'_agreement_beyond_0.05_eV": {"on_each_member's_sign": {"agree": 5, "disagree": 0}, "on_each_pair's_order": {"agree": 10, "disagree": 0}}}}, "voids": [{"cell": 1, "took_the_site_of_a_host_atom": "Ti", "solution_energy_eV": {"r²SCAN": 2.17, "PBEsol": 1.96, "RPBE": 2.0}, "barrier_eV": {"r²SCAN": 1.53, "PBEsol": 1.45, "RPBE": 1.31}, "top_over_the_element_eV": {"r²SCAN": 3.7, "PBEsol": 3.4, "RPBE": 3.32}, "end_over_start_eV": {"r²SCAN": 0.86, "PBEsol": 0.69, "RPBE": 0.64}, "log10_of_the_hop's_rate_per_s": {"100 °C": {"r²SCAN": -7.7, "PBEsol": -6.6, "RPBE": -4.9, "spread": 2.8}, "400 °C": {"r²SCAN": 1.7, "PBEsol": 2.3, "RPBE": 3.3, "spread": 1.6}}, "in_r²SCAN": {"start's_distance_from_the_void_Å": 2.0, "at_the_start": {"neighbours": {"Ru": {"count": 9, "shortest_Å": 2.53, "mean_Å": 3.23}, "Ti": {"count": 8, "shortest_Å": 2.75, "mean_Å": 3.19}}, "charge_e": null, "moment_μB": 0.0, "atoms_near": "Ru -0.91 -2.28 -0.64; Ru 2.47 0.51 -0.88; Ti -0.80 1.70 2.00; Ti -2.48 -0.66 1.22; Ti 1.87 -1.84 -1.48; Ti 0.02 0.10 -3.07; Ru -2.29 0.98 -1.83; Ru 2.10 1.59 1.64; Ti 1.81 -0.76 2.57; Ru 1.00 3.14 -0.10; Ru -2.64 1.92 0.50; Ru -0.57 -0.56 3.24; Ti -0.83 2.85 -1.65; Ti -0.61 -2.85 1.93"}, "host_atoms_displaced_over_1_Å_at_the_start": {"Ru": 2, "Ti": 1}, "rise_in_the_cell's_pressure_on_insertion_GPa": 4.05, "estimated_change_at_a_relaxed_volume_eV": {"solution_energy": -0.38, "barrier": -0.2}, "at_the_top": {"neighbours": {"Ru": {"count": 9, "shortest_Å": 2.68, "mean_Å": 3.37}, "Ti": {"count": 10, "shortest_Å": 2.69, "mean_Å": 3.37}}, "charge_e": 0.8, "volume_Å³": 21.0, "moment_μB": 0.0, "atoms_near": "Ru 2.45 0.41 1.00; Ti -1.24 0.85 -2.24; Ru -0.94 -2.32 1.05; Ti 1.95 -1.91 0.17; Ti -0.85 2.90 0.08; Ru -2.75 1.39 -0.37; Ti 0.99 -1.01 2.80; Ti -2.83 -1.26 -0.63; Ru 2.80 -0.17 -1.86; Ti 2.28 2.39 -0.79; Ru 1.14 -2.40 -2.35; Ru 0.88 2.09 -2.73; Ti -2.19 -0.87 2.69"}, "moving_most_across_the_top": "the guest", "at_the_end": {"neighbours": {"Ru": {"count": 8, "shortest_Å": 2.82, "mean_Å": 3.17}, "Ti": {"count": 10, "shortest_Å": 2.74, "mean_Å": 3.39}}, "charge_e": 0.98, "volume_Å³": 19.7, "moment_μB": 0.0, "cell's_moment_μB": 0.8}, "jump_Å": 2.2, "neighbours_left_behind": 7, "other_atoms_that_moved_over_1_Å": ["Ti 2.3", "Ti 1.7", "Ru 1.1", "Ru 1.1", "Ti 1.0"], "band": [[0.0, 0.0], [0.3, 0.2], [0.5, 0.71], [0.8, 1.01], [1.0, 1.27], [1.2, 1.59], [1.6], [1.9, 1.62], [2.2, 1.25], [2.2, 0.96]], "other_bands'_tops_eV": ["2.04", "2.18 (unfinished)"], "moved_with_spin": false, "rise_in_the_cell's_pressure_from_start_to_top_GPa": 0.93}}, {"cell": 1, "took_the_site_of_a_host_atom": "Ti", "solution_energy_eV": {"r²SCAN": 1.92, "PBEsol": 1.41, "RPBE": 1.57}, "barrier_eV": {"r²SCAN": 2.43, "PBEsol": 2.44, "RPBE": 2.4}, "top_over_the_element_eV": {"r²SCAN": 4.35, "PBEsol": 3.85, "RPBE": 3.98}, "end_over_start_eV": {"r²SCAN": 0.19, "PBEsol": 0.59, "RPBE": 0.33}, "log10_of_the_hop's_rate_per_s": {"100 °C": {"r²SCAN": -19.9, "PBEsol": -20.0, "RPBE": -19.5, "spread": 0.5}, "400 °C": {"r²SCAN": -5.1, "PBEsol": -5.1, "RPBE": -4.8, "spread": 0.3}}, "in_r²SCAN": {"start's_distance_from_the_void_Å": 2.4, "at_the_start": {"neighbours": {"Ru": {"count": 7, "shortest_Å": 2.72, "mean_Å": 2.92}, "Ti": {"count": 10, "shortest_Å": 3.0, "mean_Å": 3.42}}, "charge_e": 0.96, "volume_Å³": 19.2, "moment_μB": 0.0, "atoms_near": "Ru -2.30 0.14 -1.46; Ru 1.80 1.81 1.27; Ru 2.75 -0.96 -0.19; Ru 0.68 -2.33 1.64; Ru -0.30 0.40 2.91; Ti 2.38 1.31 -1.28; Ru 0.13 2.96 -0.60; Ru -1.30 -2.69 -0.57; Ti 0.62 -1.56 -2.57; Ti -2.89 0.80 0.98; Ti -1.82 -1.56 2.18; Ti -0.48 1.47 -2.94; Ti 1.28 -3.05 -0.60; Ti 2.30 -0.48 2.48; Ti -1.00 2.72 1.82"}, "host_atoms_displaced_over_1_Å_at_the_start": {"Ru": 2, "Ti": 2}, "rise_in_the_cell's_pressure_on_insertion_GPa": 3.38, "estimated_change_at_a_relaxed_volume_eV": {"solution_energy": -0.26, "barrier": -0.08}, "at_the_top": {"neighbours": {"Ru": {"count": 8, "shortest_Å": 2.62, "mean_Å": 3.3}, "Ti": {"count": 9, "shortest_Å": 2.75, "mean_Å": 3.3}}, "charge_e": 0.83, "volume_Å³": 20.8, "moment_μB": 0.0, "cell's_moment_μB": 0.7}, "moving_most_across_the_top": "Ti, 3.3 Å from the guest", "at_the_end": {"neighbours": {"Ru": {"count": 8, "shortest_Å": 2.67, "mean_Å": 3.41}, "Ti": {"count": 11, "shortest_Å": 3.05, "mean_Å": 3.36}}, "charge_e": 0.93, "volume_Å³": 21.8, "moment_μB": 0.0}, "jump_Å": 3.42, "neighbours_left_behind": 9, "other_atoms_that_moved_over_1_Å": ["Ru 3.6", "Ti 3.6", "Ti 2.5", "Ti 1.9", "Ti 1.4", "Ti 1.3", "Ru 1.2", "Ru 1.2", "Ru 1.1"], "band": [[0.0, 0.0], [0.2, 0.34], [0.6, 2.26], [0.7, 1.94], [0.8, 1.87], [1.5, 2.41], [2.1, 2.07], [2.8, 1.38], [3.1, 1.27], [3.3, 0.63], [3.4, 0.21]], "other_bands'_tops_eV": ["2.84", "3.06 (unfinished)", "4.84 (unfinished)"], "moved_with_spin": false, "rise_in_the_cell's_pressure_from_start_to_top_GPa": 0.45}}, {"cell": 2, "solution_energy_eV": {"r²SCAN": 1.16, "PBEsol": 0.76, "RPBE": 1.02}, "barrier_eV": {"r²SCAN": 0.7, "RPBE": 0.74}, "top_over_the_element_eV": {"r²SCAN": 1.85, "PBEsol": 1.67, "RPBE": 1.76}, "end_over_start_eV": {"r²SCAN": -1.3, "PBEsol": -1.2, "RPBE": -1.29}, "log10_of_the_hop's_rate_per_s": {"100 °C": {"r²SCAN": 3.4, "PBEsol": 0.6, "RPBE": 2.9, "spread": 2.8}, "400 °C": {"r²SCAN": 7.9, "PBEsol": 6.4, "RPBE": 7.6, "spread": 1.5}}, "in_r²SCAN": {"start's_distance_from_the_void_Å": 1.0, "at_the_start": {"neighbours": {"Ru": {"count": 8, "shortest_Å": 2.57, "mean_Å": 3.08}, "Ti": {"count": 8, "shortest_Å": 2.66, "mean_Å": 3.26}}, "charge_e": 0.65, "volume_Å³": 19.6, "moment_μB": 0.0, "atoms_near": "Ru 1.45 0.21 -2.10; Ti 0.39 -2.35 -1.17; Ru 2.20 1.59 0.05; Ru -1.93 1.71 0.91; Ti -1.36 -0.40 2.41; Ru -0.48 2.32 -1.62; Ru -1.17 -0.78 -2.63; Ru 0.72 1.44 2.53; Ti 1.50 -1.61 2.33; Ti -2.95 -1.26 0.02; Ti 0.23 3.19 0.79; Ti 3.32 -0.86 -0.13"}, "host_atoms_displaced_over_1_Å_at_the_start": {"Ru": 1}, "rise_in_the_cell's_pressure_on_insertion_GPa": 3.12, "estimated_change_at_a_relaxed_volume_eV": {"solution_energy": -0.23, "barrier": -0.11}, "at_the_top": {"neighbours": {"Ru": {"count": 10, "shortest_Å": 2.72, "mean_Å": 3.44}, "Ti": {"count": 10, "shortest_Å": 2.59, "mean_Å": 3.42}}, "charge_e": 0.89, "volume_Å³": 21.1, "moment_μB": 0.0, "atoms_near": "Ti 1.74 -1.48 -1.23; Ti -0.01 0.52 2.61; Ru 0.12 0.13 -2.71; Ru -0.61 2.51 1.02; Ti -3.01 0.36 0.02; Ru 2.49 1.07 -1.77; Ru -2.44 -0.56 -2.13; Ti 0.37 -2.89 1.77; Ti -1.71 2.12 -2.09; Ru 0.56 3.02 -1.62; Ru -2.11 -1.84 2.15"}, "moving_most_across_the_top": "the guest", "at_the_end": {"neighbours": {"Ru": {"count": 7, "shortest_Å": 2.73, "mean_Å": 3.02}, "Ti": {"count": 9, "shortest_Å": 2.95, "mean_Å": 3.37}}, "charge_e": 1.06, "volume_Å³": 20.1, "moment_μB": 0.0}, "jump_Å": 2.86, "neighbours_left_behind": 8, "other_atoms_that_moved_over_1_Å": ["Ti 3.2", "Ti 3.1", "Ru 2.9"], "band": [[0.0, 0.0], [0.1, 0.06], [0.6, 0.19], [1.1, 0.31], [1.6], [2.0, 0.39], [2.4, -0.11], [2.6, -0.51], [2.8, -0.62], [2.8, -1.07], [2.9, -1.53]], "other_bands'_tops_eV": ["0.54", "0.73 (unfinished)"], "moved_with_spin": false, "rise_in_the_cell's_pressure_from_start_to_top_GPa": 0.69}}, {"cell": 2, "no_barrier": "The cell has largely crystallised around this guest, so this place gives no value."}, {"cell": 3, "took_the_site_of_a_host_atom": "Ti", "solution_energy_eV": {"r²SCAN": 0.32, "PBEsol": 0.05, "RPBE": 0.17}, "barrier_eV": {"r²SCAN": 0.79, "PBEsol": 0.82, "RPBE": 0.78}, "top_over_the_element_eV": {"r²SCAN": 1.11, "PBEsol": 0.87, "RPBE": 0.95}, "end_over_start_eV": {"r²SCAN": 0.7, "PBEsol": 0.52, "RPBE": 0.59}, "log10_of_the_hop's_rate_per_s": {"100 °C": {"r²SCAN": 2.3, "PBEsol": 1.8, "RPBE": 2.4, "spread": 0.6}, "400 °C": {"r²SCAN": 7.3, "PBEsol": 7.0, "RPBE": 7.3, "spread": 0.3}}, "in_r²SCAN": {"start's_distance_from_the_void_Å": 2.5, "at_the_start": {"neighbours": {"Ru": {"count": 8, "shortest_Å": 2.74, "mean_Å": 3.21}, "Ti": {"count": 10, "shortest_Å": 3.16, "mean_Å": 3.5}}, "charge_e": 1.12, "volume_Å³": 20.6, "moment_μB": 0.0, "atoms_near": "Ru -1.38 1.09 -2.09; Ru 0.01 2.83 0.00; Ru 2.18 -0.81 1.60; Ru -1.24 -1.74 1.94; Ti 0.32 -0.37 -3.12; Ti 0.20 -3.16 -0.10; Ti 1.69 1.71 2.11; Ru 2.86 1.60 -0.20; Ti -3.09 -1.04 -1.08; Ru 1.46 -2.43 -2.01; Ti 3.31 -0.81 -0.80; Ti -2.99 1.84 0.17"}, "host_atoms_displaced_over_1_Å_at_the_start": {"Ru": 1, "Ti": 4}, "rise_in_the_cell's_pressure_on_insertion_GPa": 3.72, "estimated_change_at_a_relaxed_volume_eV": {"solution_energy": -0.33, "barrier": -0.06}, "at_the_top": {"neighbours": {"Ru": {"count": 9, "shortest_Å": 2.78, "mean_Å": 3.35}, "Ti": {"count": 11, "shortest_Å": 3.04, "mean_Å": 3.45}}, "charge_e": 1.15, "volume_Å³": 20.8, "moment_μB": 0.0, "atoms_near": "Ru 1.97 1.91 -0.43; Ru -1.44 -0.32 -2.48; Ru -0.04 -2.45 1.71; Ti -1.31 -2.63 -0.81; Ru -0.89 2.95 0.24; Ti 0.38 2.03 -2.41; Ti 0.63 2.37 2.03; Ti 2.69 -0.82 -1.59; Ti -2.40 -1.32 1.85; Ti -0.23 -0.01 3.40; Ru -1.98 1.48 2.39; Ti -3.36 0.94 0.42"}, "moving_most_across_the_top": "Ti, 3.2 Å from the guest", "at_the_end": {"neighbours": {"Ru": {"count": 7, "shortest_Å": 2.84, "mean_Å": 3.2}, "Ti": {"count": 11, "shortest_Å": 3.06, "mean_Å": 3.45}}, "charge_e": 1.05, "volume_Å³": 21.1, "moment_μB": 0.0}, "jump_Å": 2.09, "neighbours_left_behind": 8, "other_atoms_that_moved_over_1_Å": ["Ti 2.6", "Ti 2.0", "Ru 1.7", "Ru 1.4", "Ru 1.1", "Ru 1.0"], "band": [[0.0, 0.0], [0.4, 0.29], [0.5, 0.69], [0.8, 0.36], [1.1, 0.19], [1.2, 0.51], [1.6, 0.86], [1.8], [2.1, 0.67], [2.0, 0.8], [2.1, 0.77]], "band's_warnings": ["neb_end_point"], "other_bands'_tops_eV": ["2.06 (unfinished)"], "moved_with_spin": false, "rise_in_the_cell's_pressure_from_start_to_top_GPa": 0.32}}, {"cell": 3, "took_the_site_of_a_host_atom": "Ti", "solution_energy_eV": {"r²SCAN": 2.5, "PBEsol": 2.1, "RPBE": 2.27}, "barrier_eV": {"r²SCAN": 0.66, "PBEsol": 0.8, "RPBE": 0.65}, "top_over_the_element_eV": {"r²SCAN": 3.16, "PBEsol": 2.9, "RPBE": 2.92}, "end_over_start_eV": {"r²SCAN": -0.55, "PBEsol": -0.43, "RPBE": -0.61}, "log10_of_the_hop's_rate_per_s": {"100 °C": {"r²SCAN": 3.9, "PBEsol": 2.1, "RPBE": 4.2, "spread": 2.1}, "400 °C": {"r²SCAN": 8.2, "PBEsol": 7.2, "RPBE": 8.3, "spread": 1.1}}, "host_settled_by_eV": {"r²SCAN": 0.29}, "in_r²SCAN": {"start's_distance_from_the_void_Å": 1.3, "at_the_start": {"neighbours": {"Ru": {"count": 8, "shortest_Å": 2.67, "mean_Å": 3.01}, "Ti": {"count": 7, "shortest_Å": 2.65, "mean_Å": 3.15}}, "charge_e": 0.77, "volume_Å³": 19.0, "moment_μB": 0.0, "atoms_near": "Ti 1.83 -0.39 -1.88; Ru 2.29 -0.59 1.25; Ru -0.60 2.65 -0.31; Ti -0.55 1.45 2.32; Ru 0.71 -2.65 -0.87; Ru -2.76 0.73 0.39; Ti -0.01 -2.36 1.71; Ru 0.05 1.16 -2.77; Ti -2.24 1.09 -1.93; Ti -2.69 -1.66 -0.35; Ru 1.70 2.39 1.41; Ru -2.02 -1.27 2.29; Ru 2.01 2.29 -1.34; Ti -0.62 -1.61 -2.98"}, "host_atoms_displaced_over_1_Å_at_the_start": {"Ru": 1, "Ti": 1}, "rise_in_the_cell's_pressure_on_insertion_GPa": 3.3, "estimated_change_at_a_relaxed_volume_eV": {"solution_energy": -0.23, "barrier": -0.06}, "at_the_top": {"neighbours": {"Ru": {"count": 9, "shortest_Å": 2.55, "mean_Å": 3.22}, "Ti": {"count": 7, "shortest_Å": 2.76, "mean_Å": 3.16}}, "charge_e": 0.84, "volume_Å³": 19.8, "moment_μB": 0.0, "atoms_near": "Ru -2.01 1.15 1.05; Ti 2.62 0.13 -0.85; Ru 1.72 -2.19 -0.09; Ru 0.87 1.66 -2.10; Ti -2.41 -1.37 0.77; Ti -1.35 2.39 -1.14; Ti 0.37 -1.89 -2.36; Ti 0.91 -1.64 2.49; Ru 0.25 3.09 0.53; Ti 0.34 1.58 2.84; Ru -1.26 -0.81 3.07; Ru -2.40 -1.39 -2.01; Ru 2.87 -0.13 1.86; Ru -0.92 -3.30 0.91"}, "moving_most_across_the_top": "the guest", "at_the_end": {"neighbours": {"Ru": {"count": 9, "shortest_Å": 2.62, "mean_Å": 3.18}, "Ti": {"count": 10, "shortest_Å": 3.03, "mean_Å": 3.42}}, "charge_e": 1.09, "volume_Å³": 19.5, "moment_μB": 0.0}, "jump_Å": 2.4, "neighbours_left_behind": 4, "other_atoms_that_moved_over_1_Å": ["Ti 2.3", "Ti 1.2"], "band": [[0.0, 0.0], [0.3, 0.17], [0.7, 0.51], [1.2, 0.7], [1.6, 0.6], [1.9, 0.36], [1.9, 0.16], [2.1, -0.25], [2.2, -0.42], [2.4, -0.58], [2.4, -0.64]], "other_bands'_tops_eV": ["0.85", "0.87", "1.29 (unfinished)"], "moved_with_spin": false, "rise_in_the_cell's_pressure_from_start_to_top_GPa": 0.4}}], "run_times": ["a search for paths on the learned potential PET-MAD-S 1.6 (101 atoms): 4,632 s on 16 vCPUs (AMD EPYC).", "r²SCAN relaxations and elastic bands in our DFT code, for a guest in a void, 9 runs (101 atoms): 13 to 167 s each on one H100.", "searches for saddles and their ends with a learned potential, and not DFT, 6 runs (101 atoms): 5 to 42 s each on one shared H100.", "searches for lower electronic states, and single points in r²SCAN, PBEsol and RPBE, in our DFT code, 9 runs (100 to 101 atoms): 37 to 142 s each on one H100.", "a search for paths on the learned potential PET-MAD-S 1.6, 2 runs (101 atoms): 793 to 1,956 s each on 4 vCPUs (AMD EPYC).", "r²SCAN relaxation of an element's crystal in our DFT code (4 atoms): 338 s on 8 vCPUs (AMD EPYC).", "PBEsol relaxation of an element's crystal in our DFT code (4 atoms): 19 s on 8 vCPUs (AMD EPYC).", "RPBE relaxation of an element's crystal in our DFT code (4 atoms): 20 s on 8 vCPUs (AMD EPYC).", "searches for lower electronic states, and single points in r²SCAN, PBEsol and RPBE, in our DFT code, 2 runs (100 atoms): 41 to 43 s each on one H200."]}